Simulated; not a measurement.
{"formula": "LaSn3S6", "space_group": "P2_1/m", "property": "Mössbauer parameters", "of": {"nucleus": "119Sn"}, "method": {"name": "r²SCAN+rVV10", "program": "dft", "known_error": "In our tests its isomer shifts missed 27 measured ones by 0.12 mm/s on average, and its splittings were typically a quarter off, and too large for tin(II)."}, "notes": ["The parameters are for atoms at rest. Velocities are for the γ ray of 23.87 keV. The splitting has the sign of eQVzz, for the excited level's tabulated quadrupole moment Q of −132 mb (Stone, IAEA, INDC(NDS)-0833, 2021). A site's number counts its element's sites in the structure's order.", "The isomer shift is against CaSnO₃ or SnO₂, from the density at the nucleus by a straight line that is fitted to the measured shifts of 27 sites. How well it ranks similar crystals hasn't been tested.", "Spin–orbit coupling is left out, which can move the gradients at and beside Sn. In our tests it moved some heavy elements' by next to nothing, and Bi's in Bi₂Se₃ by over half."], "structure": {"cell": {"a": 11.379, "b": 3.951, "c": 11.725, "beta": 114.98}, "sites": [["La", "2e", 0.1522, 0.25, 0.4169], ["Sn", "2e", 0.216, 0.25, 0.7701], ["Sn", "2e", 0.4737, 0.25, 0.3412], ["Sn", "2e", 0.8711, 0.25, 0.9883], ["S", "2e", 0.2397, 0.25, 0.1673], ["S", "2e", 0.4075, 0.25, 0.7073], ["S", "2e", 0.6491, 0.25, 0.5713], ["S", "2e", 0.6905, 0.25, 0.0732], ["S", "2e", 0.8801, 0.25, 0.4068], ["S", "2e", 0.9982, 0.25, 0.7707]], "relaxed_in": "r²SCAN+rVV10", "starting_structure": "a calculated one from the Alexandria database"}, "values": {"sites": {"Sn1": {"isomer_shift_mm_per_s": 1.58, "quadrupole_splitting_mm_per_s": 0.57, "Vzz_1e21_V_per_m2": -6.45, "asymmetry": 0.66, "Vzz_axis": "along a (towards a neighbouring S)"}, "Sn2": {"isomer_shift_mm_per_s": 2.42, "quadrupole_splitting_mm_per_s": 0.79, "Vzz_1e21_V_per_m2": -9.26, "asymmetry": 0.41, "Vzz_axis": "towards a neighbouring S"}, "Sn3": {"isomer_shift_mm_per_s": 3.28, "quadrupole_splitting_mm_per_s": 0.9, "Vzz_1e21_V_per_m2": -10.4, "asymmetry": 0.5, "Vzz_axis": "at 68° to its shortest bond (to S)"}}, "mean_isomer_shift_mm_per_s": 2.43}, "ground_state": {"method": "r²SCAN+rVV10", "program": "dft", "energy_above_hull_meV_per_atom": 89, "magnetic_order": "none"}, "notes_on_the_results": {"notes": ["By Löwdin's projections, Sn1's valence shell holds 1.27 s and 1.92 p electrons, of which the p orbital along the axis of Vzz holds 0.65 electrons, and the two across it 0.64 each on average; Sn2's valence shell holds 1.48 s and 1.83 p electrons, of which the p orbital along the axis of Vzz holds 0.65 electrons, and the two across it 0.59 each on average; Sn3's valence shell holds 1.74 s and 1.79 p electrons, of which the p orbital along the axis of Vzz holds 0.69 electrons, and the two across it 0.55 each on average. These counts move charge from anions to cations, so they compare only between sites with like neighbours, and to about 0.03 electron. In our tests an imbalance of under 0.2 electron followed the gradient poorly. In a few test crystals an s electron was worth about +3.6 mm/s of shift, and a p electron −0.4."]}, "run_times": {"this_property": ["r²SCAN+rVV10 single point with electric field gradients, 2 runs (20 atoms): 22 s (192 k-points) and 45 s (390 k-points) on 16 vCPUs (AMD EPYC).", "r²SCAN+rVV10 single point (20 atoms, 192 k-points): 35 s on 16 vCPUs (AMD EPYC).", "Together these used 27 vCPU-minutes."]}}